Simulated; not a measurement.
{"formula": "Nb2Co2GaSb", "space_group": "I-42d", "property": "lattice thermal conductivity", "of": {"temperature_K": 600}, "method": {"name": "the phonons' Boltzmann equation with three-phonon, four-phonon and isotope scattering, and wave-like tunnelling between branches, on forces from r²SCAN", "program": "The DFT code, phono3py 4.13 and FourPhonon 1.3, with our own scripts for the force constants", "known_error": "In our test of r²SCAN near 300 K on 44 crystals that are bonded in three dimensions, it lay typically 13% above single crystals' measured values and 50% above polycrystals', and one in ten was off by a factor of 2."}, "notes": ["The crystal is taken as perfectly ordered, and any mixing of its elements on one kind of site, as in a solid solution, would usually lower the conductivity, and greatly if their masses differ widely.", "The conductivity is a mean over directions, for the perfect lattice as it is at 0 K, whether or not that survives to this temperature.", "The force constants were fitted to the forces in 118 randomly displaced supercells, with Born charges found by perturbation theory with r²SCAN.", "The strongest bonds set the cubic forces' share, which says little of a loosely held atom.", "The carriers' medians are weighted by the heat that each mode carries, and that of the free path needn't be the product of the other two. These medians follow whichever modes still carry the heat, so more scattering can raise them.", "Branches are counted from the lowest at each wavevector.", "The phonons' mesh has 810 wavevectors, and a listed mode's share of the heat is that of all its equivalent wavevectors together. The modes nearest Γ also stand for the longer waves that the mesh misses, so their shares, and those of the lowest frequencies, depend on the mesh.", "Tunnelling between branches is in the conductivity, and is left out of the shares of the heat and of the medians.", "Wavevectors q are in the reciprocal axes of the conventional cell.", "The values leave out spin–orbit coupling.", "The remaining notes are on the crystal's structure and ground state.", "r²SCAN puts the magnetic metals Cr, Fe and Co too low in energy beside many of their compounds, so one that has been made can seem unstable, most of all where that element is among its competing phases.", "In an intermetallic compound, boride, carbide or silicide of a transition metal, the gap in r²SCAN can be too wide as well as too narrow."], "caution": "The crystal's structure or ground state is in some doubt; see the notes after the results.", "structure": {"cell": {"a": 5.817, "c": 11.602}, "sites": [["Nb", "8c", 0, 0, 0.2428], ["Co", "8d", 0.2483, 0.25, 0.125], ["Ga", "4a", 0, 0, 0], ["Sb", "4b", 0, 0, 0.5]], "relaxed_in": "r²SCAN", "starting_structure": "a calculated one from the Open Quantum Materials Database"}, "values": {"conductivity_W_per_m_K": 9.1, "conductivity_by_axis_W_per_m_K": {"a": 9.3, "b": 9.3, "c": 8.6}, "isotopically_pure_conductivity_W_per_m_K": 9.1, "conductivity_in_100_nm_grains_W_per_m_K": 6.7, "conductivity_by_axis_within_one_100_nm_grain_W_per_m_K": {"a": 6.9, "b": 6.9, "c": 6.3}, "frequency_below_which_heat_is_carried_in_100_nm_grains_cm-1": {"50%": 107, "90%": 194}, "percent_of_heat_by_the_lowest_three_branches_in_100_nm_grains": 54, "lattice_thermal_diffusivity_mm2_per_s": 3.7, "isochoric_heat_capacity_MJ_per_m3_K": 2.48, "heat_carriers": {"median_free_path_nm": 25, "median_speed_km_per_s": 3.1, "median_lifetime_ps": 7.2, "percent_of_heat_capacity_that_carries_half_the_heat": 2.3}, "frequency_below_which_heat_is_carried_cm-1": {"50%": 89, "90%": 189}, "percent_of_heat_by_frequency_cm-1": {"0 to 25": 5, "25 to 50": 14, "50 to 75": 19, "75 to 100": 18, "100 to 125": 10, "125 to 150": 9, "150 to 175": 10, "175 to 200": 8, "200 to 225": 3, "over 225": 3}, "percent_of_heat_by_branch": {"1": 20, "2": 22, "3": 21, "4": 2, "5": 2, "6": 1, "7 to 36": 31}, "modes_that_carry_the_most_heat": [{"branch": 3, "at": "q = (1/9, 0, 1/5)", "equivalent_wavevectors": 8, "frequency_cm-1": 51, "speed_km_per_s": 5.8, "lifetime_ps": 23, "percent_of_heat": 3.0}, {"branch": 3, "at": "q = (1/9, 0, 0)", "equivalent_wavevectors": 4, "frequency_cm-1": 39, "speed_km_per_s": 6.1, "lifetime_ps": 31, "percent_of_heat": 2.6}, {"branch": 3, "at": "q = (1/9, 1/9, 1/5)", "equivalent_wavevectors": 8, "frequency_cm-1": 62, "speed_km_per_s": 5.7, "lifetime_ps": 18, "percent_of_heat": 1.9}, {"branch": 2, "at": "q = (1/9, 0, 0)", "equivalent_wavevectors": 4, "frequency_cm-1": 21, "speed_km_per_s": 3.2, "lifetime_ps": 70, "percent_of_heat": 1.7}, {"branch": 1, "at": "q = (1/9, 0, 1/5)", "equivalent_wavevectors": 8, "frequency_cm-1": 28, "speed_km_per_s": 3.2, "lifetime_ps": 42, "percent_of_heat": 1.6}, {"branch": 1, "at": "q = (1/9, 0, 0)", "equivalent_wavevectors": 4, "frequency_cm-1": 20, "speed_km_per_s": 3.1, "lifetime_ps": 69, "percent_of_heat": 1.6}, {"branch": 3, "at": "q = (2/9, 1/9, 1/5)", "equivalent_wavevectors": 16, "frequency_cm-1": 89, "speed_km_per_s": 5.4, "lifetime_ps": 9.1, "percent_of_heat": 1.6}, {"branch": 3, "at": "q = (1/9, 1/9, 0)", "equivalent_wavevectors": 4, "frequency_cm-1": 54, "speed_km_per_s": 5.8, "lifetime_ps": 21, "percent_of_heat": 1.4}], "heat_capacity_weighted_anharmonic_linewidth_percent_of_frequency": 1.0, "cubic_forces_at_classical_thermal_displacements_percent_of_harmonic": 16, "four_phonon_percent_of_heat_carrying_phonons_scattering": 7, "tunnelling_percent_of_conductivity": 5}, "ground_state": {"method": "r²SCAN", "program": "dft", "energy_above_hull_meV_per_atom": 15, "magnetic_order": "none"}, "notes_on_the_results": {"notes": ["The conductivity would be 8% higher without four-phonon scattering, and unchanged in the relaxation-time approximation.", "Our own correction for the longest sound waves, which phono3py's mesh samples poorly, gives 8% of the conductivity.", "The grains' walls are taken to scatter every phonon. The conductivity in grains includes 0.50 W/(m K) of tunnelling, which was calculated again with the walls' scattering added to the modes' widths. The values by axis within one grain include tunnelling.", "Tunnelling isn't calculated again for the mean values without four-phonon scattering and with one isotope of each element, but is held at 0.50 W/(m K).", "By the fitted force constants, the lowest optical mode at Γ is 113 cm⁻¹, moving the atoms mostly along c, with 44% of its kinetic energy on Sb, 40% on Nb and 14% on Ga; and the lowest mode of the waves that double the cell, at the zone-boundary point q = (0, 0, 1), is 82 cm⁻¹, moving the atoms mostly perpendicular to c, with 35% of its kinetic energy on Nb, 28% on Sb, 19% on Co and 17% on Ga. A mode can be low because its atoms are heavy, so these shares needn't show which atom is held most loosely.", "A separate calculation of its harmonic spectrum, by frozen waves, found no imaginary mode at its own wavevectors.", "The remaining notes are on the crystal's structure and ground state.", "The crystal lies 15 meV per atom above another structure of this formula, one from our own calculations in space group R3m."]}, "run_times": {"this_property": ["Drawing of randomly displaced supercells: 1 s on 4 vCPUs (AMD EPYC).", "r²SCAN single point, 98 runs: from 12 s (60 atoms, 6 k-points) to 38 s (60 atoms, 16 k-points) on 16 vCPUs, summing to 35 min.", "r²SCAN single point, 24 runs (36 atoms): from 26 s (9 k-points) to 46 s (12 k-points) on 4 vCPUs (AMD EPYC), summing to 15 min.", "r²SCAN DFPT permittivity and Born charges with their ground state (12 atoms, 147 k-points, further k-points of its own for the field's response): 65 s on 16 vCPUs (AMD EPYC).", "phono3py and FourPhonon, phonon Boltzmann transport with three-phonon scattering and randomly sampled four-phonon processes, after a fit of force constants to given forces (12 atoms, 810 three-phonon q-points): 6.3 min on 16 vCPUs (AMD EPYC).", "Together these used 12 vCPU-hours."]}}